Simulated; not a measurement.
{"formula": "TlFe(SO4)2", "space_group": "R-3", "property": "altermagnetism and spin splitting", "method": {"name": "r²SCAN+U (U = 2.5 eV on Fe)", "program": "dft", "known_error": "Its classing of a given order agreed with a second analysis for all 137 antiferromagnets in our tests, so it is as sure as the calculated order and structure."}, "notes": ["These values belong to the calculated collinear order, which may well not be the real one, and another order would have others.", "The values leave out spin–orbit coupling.", "The remaining notes are on the crystal's structure and ground state.", "In our tests on oxides, the gap in r²SCAN with a U missed measured ones by 0.5 eV on average, and was about as often too wide as too narrow.", "r²SCAN+U can choose the wrong magnetic order, or give one to a crystal that really has none."], "values": {"is_altermagnet": false, "largest_spin_moment_within_a_sphere_μB": 4.07}, "structure": {"cell": {"a": 4.849, "c": 24.737}, "sites": [["Tl", "3a", 0, 0, 0], ["Fe", "3b", 0, 0, 0.5], ["S", "6c", 0, 0, 0.2347], ["O", "6c", 0, 0, 0.2935], ["O", "18f", 0.0287, 0.3972, 0.8811]], "relaxed_in": "r²SCAN+U (U = 2.5 eV on Fe)", "starting_structure": "a calculated one from the Alexandria database"}, "ground_state": {"method": "r²SCAN+U", "program": "dft", "energy_above_hull_meV_per_atom": 0, "magnetic_order": "antiferromagnetic"}, "notes_on_the_results": {"notes": ["In the calculated order, spins are opposed in 2/3 of the Fe–Fe pairs at 4.85 Å. The real crystal's pattern can be another.", "It isn't an altermagnet, since a translation takes one spin's atoms to the other's, which makes the two spins' bands the same at every k-point. None of the orders that were searched is one."]}}